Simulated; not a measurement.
{"formula": "Ba3ScHf2O9", "space_group": "P-3m1", "property": "magnetic moments under pressure", "method": {"name": "r²SCAN, from cells of slightly less and more volume with the shape and atoms relaxed, at 0 K", "program": "dft", "known_error": "In our tests of r²SCAN on three strongly magnetic metals, the net moment's fall with pressure was within 12% of the measured one in two of them, but three times too small in YFe₂, and in 29 crystals whose d ln m/d ln V was 1 or more, another meta-GGA found no magnetic order in half, and typically differed by a factor of two in the rest."}, "notes": ["The values leave out spin–orbit coupling.", "The remaining notes are on the crystal's structure and ground state.", "r²SCAN can give a metal moments that are too large, or that the real one lacks, and can choose the wrong order."], "caution": "The crystal's structure or ground state is in some doubt; see the notes after the results.", "values": {"log_moment_slope_with_log_volume": 0.39, "hydrostatic_bulk_modulus_GPa": 152}, "structure": {"cell": {"a": 5.911, "c": 7.249}, "sites": [["Ba", "1a", 0, 0, 0], ["Ba", "2d", "1/3", "2/3", 0.3374], ["Sc", "1b", 0, 0, 0.5], ["Hf", "2d", "1/3", "2/3", 0.8321], ["O", "3e", 0.5, 0, 0], ["O", "6i", 0.1679, 0.8321, 0.6685]], "relaxed_in": "r²SCAN", "starting_structure": "a calculated one from the Alexandria database"}, "ground_state": {"method": "r²SCAN", "program": "dft", "energy_above_hull_meV_per_atom": 32, "magnetic_order": "ferromagnetic", "kind_of_order_is_decided_in_this_method": false}, "notes_on_the_results": {"notes": ["With 2% less and more volume (steps of 0.02 in ln V), and the shape and atoms relaxed, in the same magnetic order, the pressure changes by +3.17 and −2.90 GPa, which is a bulk modulus of 152 GPa. Each 1% of volume changes a by 0.33% and c by 0.33%.", "The integral of the spin density's size, which is 0.08 μB per atom, changes by −0.77% when squeezed and by +0.77% when stretched, so d ln m/d ln V is 0.39. The net moment doesn't change.", "The remaining notes are on the crystal's structure and ground state.", "The magnetic order is undecided, since the lowest states are too close to rank with confidence.", "The ground state's Fermi level lies about 0.2 eV below a gap of about 4.3 eV, with 1 hole between them for every 15 atoms. The crystal's carriers and moments are those of holes in its anions' p bands. A functional without exact exchange spreads such holes too far, and so can a hybrid on the same symmetric structure. A real crystal would probably trap them, on single anions or in bonds between two, and not be a magnetic metal."]}, "run_times": {"this_property": ["r²SCAN relaxation in a fixed cell, 5 runs (15 atoms, 525 k-points, spin-polarised): from 15 s (2 steps) to 39 s (4 steps) on 16 vCPUs (AMD EPYC), summing to 2.3 min."]}}